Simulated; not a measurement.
{"formula": "RbV2(PO4)3", "space_group": "C2", "property": "relaxed structure and formation energy", "method": {"name": "r²SCAN+U (U = 1 eV on V)", "program": "dft", "known_error": "On oxides and halides with a U in our tests, it missed measured formation enthalpies by 0.03 eV per atom and volumes by 1% on average. Its competing phases and elements may have used any of our builds. Put on one zero, their energies agreed within 0.13 meV per atom in nine of ten, but about one magnetic run in fifty ended in another state."}, "notes": ["A learned potential took the relaxation's first steps, and DFT finished it. No distortion of lower symmetry was looked for, except any that an order of spins or orbitals brings, so the crystal may be unstable against one.", "The hull is built from a list of measured and predicted phases of these elements, in the same method. Most of those were relaxed by a learned potential and then loosely by DFT, which in a few left the potential's cell as it was.", "The energies of the metals with a U, and of O₂, F₂ and Cl₂, each have a shift that is fitted to measured formation enthalpies.", "A label such as V1 counts that element's sites, in the structure's order.", "The formation energy is relative to bcc Rb, V's fitted energy, black P (measured enthalpies usually start from red P or else from white P, which lies higher) and O₂'s fitted energy.", "In our tests on six oxides and oxyhalides of Ti or V with one d electron, the gap in r²SCAN with a U was 0.1 to 0.7 eV too narrow in three, but about 0.8 too wide in the three whose measured gaps are only 0.1 to 0.2 eV.", "r²SCAN+U can choose the wrong magnetic order, or give one to a crystal that really has none.", "A U can give moments to a compound with one d electron that really has none, as it does the metal SrVO₃, and VO₂, whose ions really pair.", "With a U, an order of the d orbitals can distort a crystal far more than it really does."], "caution": "Some of these results are doubtful; see the notes after them.", "structure": {"cell": {"a": 14.269, "b": 8.288, "c": 9.157, "beta": 121.45}, "sites": [["Rb", "4c", 0.2449, 0, 0.2501], ["V", "4c", 0.0995, 0.492, 0.2953], ["V", "4c", 0.0986, 0.9896, 0.7954], ["P", "2a", 0, 0.772, 0], ["P", "2b", 0, 0.7127, 0.5], ["P", "4c", 0.1395, 0.353, 0.0002], ["P", "4c", 0.1397, 0.1318, 0.5022], ["O", "4c", 0.049, 0.4525, 0.847], ["O", "4c", 0.0593, 0.0284, 0.3514], ["O", "4c", 0.0609, 0.8798, 0.9378], ["O", "4c", 0.0651, 0.6093, 0.446], ["O", "4c", 0.0858, 0.8114, 0.6558], ["O", "4c", 0.0877, 0.6748, 0.1499], ["O", "4c", 0.1225, 0.1263, 0.6555], ["O", "4c", 0.1267, 0.3504, 0.1563], ["O", "4c", 0.1319, 0.1797, 0.9425], ["O", "4c", 0.1332, 0.308, 0.452], ["O", "4c", 0.2454, 0.5602, 0.4344], ["O", "4c", 0.2482, 0.4326, 0.0478]], "relaxed_in": "r²SCAN+U (U = 1 eV on V)", "before_relaxation": {"source": "a guess, made by putting other elements into another crystal's structure, and relaxing or resizing it with learned potentials", "space_group": "R-3c", "cell": {"a": 8.267, "c": 23.327}, "sites": [["Rb", "6b", 0, 0, 0], ["V", "12c", 0, 0, 0.1515], ["P", "18e", 0.2797, 0, 0.25], ["O", "36f", 0.0322, 0.2005, 0.8982], ["O", "36f", 0.066, 0.2117, 0.1988]]}}, "values": {"formation_energy_eV_per_atom": -2.518, "energy_above_hull_meV_per_atom": 7, "band_gap_eV": 1.02, "gap_is_direct": false, "least_direct_gap_eV": 1.04, "density_g_per_cm3": 3.4, "volume_Å3_per_atom": 12.83, "magnetic_order": "ferromagnetic", "kind_of_order_is_decided_in_this_method": true, "net_moment_μB_per_formula_unit": 2.0, "dimensions_of_bonding": 3, "is_polar": true, "nearest_neighbours_Å": {"P–O": 1.51, "V–O": 1.85, "Rb–O": 2.83}, "neighbours": {"Rb": "12 O (6 at 2.83 to 2.87 and 6 at 3.24 to 3.51 Å) [2 more O at 3.89 to 3.94 Å]", "V1 and V2": "6 O at 1.85 to 1.97 Å [VO₆ octahedron, angles 84 to 98°]", "P1, P2, P3 and P4": "4 O at 1.51 to 1.56 Å", "O1, O2, O5, O6, O7 and O8": "1 P at 1.52 to 1.56 Å, 1 V at 1.85 to 1.96 Å (P–O–V 140 to 147°) and 1 Rb at 3.24 to 3.51 Å", "O3, O4, O9, O10, O11 and O12": "1 P at 1.51 to 1.55 Å, 1 V at 1.87 to 1.97 Å (P–O–V 154 to 163°) and 1 Rb at 2.83 to 2.87 Å"}, "shortest_distances_of_other_pairs_Å": {"Rb–P": 3.52, "Rb–V": 3.55}, "lowest_mixture_of_other_formulas": [{"formula": "RbVP2O7", "space_group": "P2_1/c", "share_of_atoms": 0.611, "formation_energy_eV_per_atom": -2.606, "structure_is_from": "the Materials Project"}, {"formula": "VO(PO4)", "space_group": "P4/n", "share_of_atoms": 0.389, "formation_energy_eV_per_atom": -2.397, "structure_is_from": "the Materials Project"}], "energy_above_that_mixture_meV_per_atom": 7}, "notes_on_the_results": {"notes": ["The crystal's relaxation began in space group R-3c with 36 atoms in the primitive cell, and didn't keep that symmetry.", "Through its 6 O, each V shares corners with 6 P. Through its 4 O, each P shares corners with 4 V. That count leaves out Rb.", "No other structure of this formula was found to lie lower.", "Occupations of the d shells' natural orbitals, out of 1 for each spin, with U = 1 eV on V: V2, majority 0.98, 0.32, 0.27, 0.24, 0.22 and minority 0.28, 0.26, 0.17 × 2, 0.11; V1, majority 0.98, 0.32, 0.26, 0.24, 0.23 and minority 0.28, 0.26, 0.18, 0.17, 0.11.", "The electrons with a U may settle in several states, and this is the lowest that a search found in this cell. The orbitals with a U have less symmetry than the starting structure, and the atoms were free to follow.", "The band gap is indirect, from the zone-boundary point k = (0, 0, 0.5) to a point near k = (0.18, 0, 0.22). At their nearest, the two edges' k-points lie 0.19 Å⁻¹ apart. Both edges of the gap belong to the majority spin. The least direct gap within one spin lies at the zone-boundary point k = (0, 0, 0.5). Here k is in the reciprocal axes of the conventional cell."]}, "run_times": {"relaxation_and_ground_state": ["The learned potential PET-OMat, first guess at the structure, which DFT may not use (36 atoms): 12 s on 4 vCPUs (AMD EPYC).", "r²SCAN+U single point, 3 runs (36 atoms): from 37 s (24 k-points, light settings) to 1.9 min (25 k-points, spin-polarised) on 4 vCPUs (Intel Xeon), summing to 3.2 min.", "r²SCAN+U single point, 30 runs (spin-polarised): from 18 s (36 atoms, 16 k-points, light settings) to 4.1 min (72 atoms, 48 k-points) on 16 vCPUs, summing to 25 min.", "r²SCAN+U search for the lowest filling of the orbitals, 3 runs (36 atoms, spin-polarised, light settings): from 92 s to 14 min (both of those: 9 k-points) on 4 vCPUs (Intel Xeon), summing to 21 min.", "r²SCAN+U relaxation, 2 runs (36 atoms, spin-polarised): 3.4 min (50 k-points, 12 steps) and 4.2 min (48 k-points, 14 steps) on 16 vCPUs (Intel Xeon).", "r²SCAN+U single point with band energies, 3 runs (36 atoms, 96 k-points, spin-polarised): from 1.9 min (bands at 49 k-points) to 3.5 min (bands at 74 k-points) on 16 vCPUs (Intel Xeon), summing to 7.4 min.", "Together these used 12 vCPU-hours."]}}